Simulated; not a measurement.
{"formula": "BaMn2PN", "space_group": "Cmcm", "property": "magnetic ground state among collinear orders", "method": {"name": "r²SCAN", "program": "dft", "known_error": "On insulators without a U in our tests, it told rightly whether a magnet has a net moment or is an antiferromagnet in 124 of 135, missed measured ordered moments by 0.4 μB on average, and gave an order to 9 of 22 that really have none. Its competing phases and elements may have used any of our builds. Put on one zero, their energies agreed within 0.13 meV per atom in nine of ten, but about one magnetic run in fifty ended in another state."}, "notes": ["The moments are spins alone, and a site's is that within a sphere whose radius is about 0.4 of its atom's shortest bond."], "caution": "Some of these results are doubtful; see the notes after them.", "structure": {"cell": {"a": 5.493, "b": 12.582, "c": 5.423}, "sites": [["Ba", "4c", 0, 0.2471, 0.25], ["Mn", "8e", 0.2676, 0, 0], ["P", "4c", 0, 0.8856, 0.25], ["N", "4c", 0, 0.5633, 0.25]], "relaxed_in": "r²SCAN", "starting_structure": "a calculated one from the Alexandria database"}, "values": {"magnetic_order": "antiferromagnetic", "kind_of_order_is_decided_in_this_method": true, "net_moment_μB_per_formula_unit": 0.0, "site_moments_μB": {"Mn": [3.32, -3.32]}, "list_of_orders_from_another_structure_or_filling": [{"order": "the ground state's order (spins opposed in all of the Mn–Mn pairs at 2.55 Å, all at 2.71 Å, all at 2.94 Å, none at 3.72 Å and all at 6.29 Å)", "energy_meV_per_magnetic_atom": -589}, {"order": "spins opposed in all of the Mn–Mn pairs at 2.55 Å, all at 2.71 Å, all at 2.94 Å, none at 3.72 Å and none at 6.29 Å", "energy_meV_per_magnetic_atom": -585}, {"order": "spins opposed in all of the Mn–Mn pairs at 2.55 Å, all at 2.71 Å, none at 2.94 Å, none at 3.72 Å and half at 6.29 Å", "energy_meV_per_magnetic_atom": -537}, {"order": "spins opposed in none of the Mn–Mn pairs at 2.55 Å, all at 2.71 Å, all at 2.94 Å, all at 3.72 Å and half at 6.29 Å", "energy_meV_per_magnetic_atom": -501}, {"order": "parallel spins", "energy_meV_per_magnetic_atom": 0}]}, "ground_state": {"method": "r²SCAN", "program": "dft", "energy_above_hull_meV_per_atom": 24}, "notes_on_the_results": {"notes": ["By their coarse meshes of k-points, the list's energies can be several meV off.", "The runs in the list of orders had another structure, spin state or filling of the orbitals than the ground state, so their energies don't measure the coupling of its spins.", "In a separate calculation of its elastic constants at 0 K, a strain lowered the structure's energy, so it came out mechanically unstable. These values are for it undistorted.", "Spins are opposed in all of the Mn–Mn pairs at 2.55 Å and in all at 2.71 Å. The spins form alternating (111) layers, 1.8 Å apart.", "This is the lowest state found from 34 collinear starts. The list's distances and energies, per Mn, are from rougher runs with fewer k-points, on one structure close to the final one. With the two compared states relaxed and with the full k-points, this state lies 529 meV per Mn below parallel spins. The list leaves out further states, from −437 up. In the list, the state at 0 is a metal.", "Parallel spins gain 24 meV per Mn when they are relaxed from the opposed order's symmetrised structure and larger moments. That shifts atoms by up to 0.15 Å, and the gain includes any tilts or other moves that come with it. The comparison of the orders is with that state.", "Without a U, the gap in r²SCAN of a compound with moments on an open d shell can be several times too narrow."]}}